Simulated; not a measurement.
{"formula": "BiVO2(SeO3)2", "space_group": "P2_1/c", "property": "relaxed structure and ground state", "method": {"name": "optB86b-vdW", "program": "VASP 6.6.1", "in_general": "The crystal is relaxed with density functional theory in VASP, a plane-wave PAW code, using optB86b-vdW, a nonlocal van der Waals functional, with spin. DFT starts from a learned potential's guess (PET-MAD or PET-OMat) where that lies near the starting structure, and from the starting structure too where the guess goes far. A few collinear magnetic orders are tried wherever a moment survives, and the relaxation keeps the starting symmetry unless such an order lowers it. All this is at 0 K, for perfectly ordered crystals, without zero-point energy, spin–orbit coupling or a Hubbard U. VASP gives the energies, forces and stresses, and our own optimiser moves the atoms and the cell, with the stress corrected for the finite cutoff.", "caveats": ["Spin–orbit coupling, which is left out, may narrow this gap. In our tests on 266 insulators with bismuth, pooled over methods from PBE and r²SCAN to hybrids and G₀W₀, it took 0.45 eV off the gap in the median, and up to 1.7."]}, "structure": {"cell": {"a": 6.798, "b": 7.164, "c": 27.148, "beta": 90.41}, "sites": [["Bi", "4e", 0.0739, 0.2335, 0.2863], ["Bi", "4e", 0.3762, 0.7302, 0.3179], ["V", "4e", 0.3625, 0.0379, 0.5551], ["V", "4e", 0.3874, 0.5201, 0.5575], ["Se", "4e", 0.029, 0.2497, 0.425], ["Se", "4e", 0.1134, 0.233, 0.1676], ["Se", "4e", 0.2057, 0.7481, 0.9565], ["Se", "4e", 0.4532, 0.7352, 0.1795], ["O", "4e", 0.0174, 0.5934, 0.8015], ["O", "4e", 0.0296, 0.5628, 0.3033], ["O", "4e", 0.0464, 0.7358, 0.1346], ["O", "4e", 0.0972, 0.5604, 0.0493], ["O", "4e", 0.1027, 0.5559, 0.5537], ["O", "4e", 0.1954, 0.7463, 0.3946], ["O", "4e", 0.3014, 0.2465, 0.0356], ["O", "4e", 0.3076, 0.2225, 0.2095], ["O", "4e", 0.2986, 0.7312, 0.2302], ["O", "4e", 0.3617, 0.5584, 0.4707], ["O", "4e", 0.3649, 0.555, 0.9677], ["O", "4e", 0.3745, 0.0618, 0.3071], ["O", "4e", 0.375, 0.0943, 0.8038], ["O", "4e", 0.3948, 0.0685, 0.6143], ["O", "4e", 0.4209, 0.0461, 0.1151], ["O", "4e", 0.4304, 0.7511, 0.5587]], "relaxed_in": "optB86b-vdW", "starting_structure": "a measured one from the Crystallography Open Database", "before_relaxation": {"space_group": "P2_1/c", "cell": {"a": 6.782, "b": 7.176, "c": 27.047, "beta": 90.3}, "sites": [["Bi", "4e", 0.0743, 0.2338, 0.289], ["Bi", "4e", 0.3823, 0.7316, 0.3182], ["V", "4e", 0.3599, 0.0396, 0.5529], ["V", "4e", 0.387, 0.5223, 0.5569], ["Se", "4e", 0.0298, 0.249, 0.4252], ["Se", "4e", 0.1079, 0.2353, 0.1683], ["Se", "4e", 0.2087, 0.7496, 0.9566], ["Se", "4e", 0.4562, 0.7366, 0.1801], ["O", "4e", 0.0179, 0.5936, 0.8022], ["O", "4e", 0.0274, 0.5639, 0.3044], ["O", "4e", 0.0385, 0.7354, 0.1347], ["O", "4e", 0.0947, 0.5642, 0.0505], ["O", "4e", 0.1004, 0.5615, 0.5552], ["O", "4e", 0.209, 0.747, 0.3954], ["O", "4e", 0.2946, 0.2479, 0.0342], ["O", "4e", 0.3042, 0.2288, 0.2076], ["O", "4e", 0.3075, 0.7336, 0.2304], ["O", "4e", 0.3613, 0.5626, 0.4719], ["O", "4e", 0.3646, 0.5622, 0.9705], ["O", "4e", 0.3732, 0.0655, 0.3074], ["O", "4e", 0.3741, 0.0946, 0.8054], ["O", "4e", 0.3984, 0.0696, 0.612], ["O", "4e", 0.4186, 0.0487, 0.114], ["O", "4e", 0.4385, 0.7485, 0.5601]]}}, "values": {"volume_Å3_per_atom": 13.77, "density_g_per_cm3": 5.48, "formation_energy_eV_per_atom": -1.449, "band_gap_eV": 2.21, "least_direct_gap_eV": 2.4, "magnetic_order": "none"}, "measured": ["The calculation began from the structure of COD 4315916 (Li et al., Inorganic Chemistry, 2010, doi:10.1021/ic100462r)."], "notes_on_the_results": {"notes": ["Relaxed BiVO₂(SeO₃)₂: space group P2_1/c, 96 atoms in the primitive cell, 13.77 Å³ per atom, 5.48 g/cm³", "Neighbours: Bi1 and Bi2 have 9 O at 2.28 to 2.81 Å. V1 and V2 have 6 O (2 at 1.64 to 1.68, 3 at 1.94 to 2.11 and 1 at 2.38 to 2.46 Å, the nearest two 102 to 104° apart) [VO₆ octahedron, uneven bonds, angles 73 to 104°]. Se1, Se2, Se3 and Se4 have 3 O at 1.68 to 1.79 Å [SeO₃ trigonal pyramid]. O1 has 1 Se at 1.75 Å and 3 Bi (1 at 2.41, 1 at 2.75 and 1 at 2.78 Å). O2 has 1 Se at 1.75 Å and 3 Bi (1 at 2.42, 1 at 2.67 and 1 at 2.81 Å). O3 and O6 have 1 Se at 1.68 to 1.70 Å and 1 Bi at 2.30 to 2.43 Å (Se–O–Bi 142 to 147°). O4 and O5 have 1 Se at 1.75 to 1.76 Å and 1 V at 1.94 to 1.95 Å (Se–O–V 126 to 135°). O7 and O16 have 2 V (1 at 1.68 and 1 at 2.08 to 2.11 Å) (133 to 157° apart). O8 has 1 Se at 1.74 Å and 2 Bi at 2.28 and 2.63 Å. O9, O12 and O13 have 1 Se at 1.74 to 1.75 Å and 2 Bi at 2.36 to 2.57 Å. O10 and O11 have 1 Se at 1.78 to 1.79 Å and 2 V (1 at 1.96 and 1 at 2.38 to 2.46 Å). O14 and O15 have 1 V at 1.64 to 1.65 Å and 1 Bi at 2.63 to 2.80 Å (V–O–Bi 142 to 150°). The shortest V–V distance is 3.46 Å.", "The strongest bonds, judged by their lengths, form a three-dimensional network, which would be layers without the V–O bonds of 2.38 Å or more.", "DFT ends in this structure both from the starting structure and from a learned potential's guess.", "Formation energy: −1.449 eV per atom, from rhombohedral Bi (space group R-3m), bcc V (space group Im-3m), trigonal Se (space group P3_121) and O₂ molecules.", "Magnetism: no moments survive from a start with parallel spins.", "Band gap (optB86b-vdW): 2.21 eV, indirect, from the zone-boundary point k = (0.5, 0.5, 0) to Γ. The least direct gap is 2.40 eV, at a point near k = (0, 0.28, 0). Spin–orbit coupling, which is left out, may narrow this gap. In our tests on 266 insulators with bismuth, pooled over methods from PBE and r²SCAN to hybrids and G₀W₀, it took 0.45 eV off the gap in the median, and up to 1.7. Here k is in the reciprocal axes of the conventional cell."]}, "run_times": {"this_calculation": ["The learned potential PET-OMat, first guess at the structure, which DFT may not use (96 atoms): 28 s on 4 vCPUs (Intel Xeon).", "VASP, optB86b-vdW single point, 3 runs (96 atoms): from 37 min to 62 min (both of those: 9 k-points, spin-polarised, light settings) on 32 vCPUs (AMD EPYC), summing to 2.6 h.", "The learned potential PET-OMat, finite-difference Hessian to precondition DFT's relaxation, 2 runs (96 atoms): 41 to 59 s each on 4 vCPUs (AMD EPYC).", "VASP, optB86b-vdW relaxation, 2 runs (96 atoms, 9 k-points): 1.9 h (7 steps) and 2.9 h (8 steps) on 32 vCPUs.", "VASP, optB86b-vdW single point with band energies (96 atoms, 12 k-points, bands at 67 k-points): 4.1 h on 32 vCPUs (AMD EPYC).", "Together these used 370 vCPU-hours."]}}